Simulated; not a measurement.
{"formula": "In2S3", "space_group": "I4_1/amd", "property": "point defect", "of": {"defect": "Ce on In's site", "site": ["In", "8c", 0, 0, 0]}, "method": {"name": "r²SCAN supercell at one k-point, searched from several starting structures in PBEsol, corrected for its size, and set against HSE06's band edges", "program": "VASP 6.6.1, with our DFT code for the band edges and the permittivity, and pydefect 0.10.1 for the correction", "known_error": "Levels of a 4f shell weren't checked against measurement, but in r²SCAN Eu's lay 1.1 and 2.9 eV nearer the valence band, in two crystals, than an empirical model of spectra puts them; formation energies were 0.5 eV off for Schottky and Frenkel pairs, nearly all in halides, and a like calculation of neutral oxygen vacancies was 0.8 eV off."}, "notes": ["Only the nearest neighbours are listed, so longer bonds may be left out.", "The remaining notes are on the crystal's structure and ground state.", "The gap in r²SCAN is typically 20 to 30% too narrow, by our tests."], "caution": "Some of these results are doubtful; see the notes after them.", "structure": {"origin_choice": 2, "cell": {"a": 7.678, "c": 32.653}, "sites": [["In", "8c", 0, 0, 0], ["In", "8e", 0, 0.25, 0.2045], ["In", "16h", 0, 0.018, 0.6679], ["S", "16h", 0, 0.0066, 0.7493], ["S", "16h", 0, 0.0118, 0.0778], ["S", "16h", 0, 0.0217, 0.4129]], "relaxed_in": "r²SCAN", "starting_structure": "a measured one from the Crystallography Open Database"}, "values": {"stable_charges": null, "transition_levels": null, "formation_energy_with_fermi_level_at_valence_band_top_eV": null, "formation_energy_with_fermi_level_in_mid_gap_eV": null}, "ground_state": {"method": "r²SCAN", "program": "our DFT code", "energy_above_hull_meV_per_atom": 0, "magnetic_order": "none"}, "notes_on_the_results": {"notes": ["Charges from +1 to −3 were calculated, in a supercell of 80 atoms whose images lie 10.9 Å apart. There, at one mean-value k-point, away from Γ, VASP relaxed 22 defect structures with PBEsol, and then, with r²SCAN, the best at each charge that the defect held. A relaxation stops, often at its first step in the second functional, once it is predicted to gain under 4 meV more in the first or 8 meV in the second, and that gain is counted. One that runs out of steps may have up to 50 meV left. The size correction (after Kumagai and Oba) uses a static permittivity of 12.2 to 12.8 by axis. Of three sites it is on the one that is lowest at a charge of +1, by 0.02 and 0.76 eV in PBEsol. Its other charges were started only there, and on another site its levels may differ.", "The band edges are HSE06's, by our DFT code, 1.9 eV apart. Aligned by the mean electrostatic potential, HSE06's valence-band top lies 0.39 eV below r²SCAN's, and its conduction-band bottom 0.08 eV above r²SCAN's, whose gap is 1.40 eV with the supercell's settings. Unless it is said below, a deep level stays put while those edges move, so its depth changes by that edge's shift.", "The defect's levels aren't settled, since at a charge of −2 a run didn't finish or didn't settle.", "The study goes on without counting those runs of the defect, so none of the numbers below is settled. That leaves no calculated state at a charge of −2, though one there may be stable. It may lie far lower, so any formation energy below may be far too high, and any charge beyond those that were calculated is a guess. As the Fermi level rises through the gap, the defect's charge goes from +1 to 0. (+1/0) lies 0.78 eV above the valence-band top and 1.09 eV below the conduction-band bottom: its electron traps itself on a single Ce (one with 6 S neighbours). That comes from the closed shell's own orbital, counted from the band edge, which avoids the self-interaction that spreads such a carrier. This level moves with that edge, so HSE06's shift is no part of its depth. A missing state could only deepen the donor level.", "At a charge of +1, it has 6 S at 2.68 to 2.76 Å, where In had 6 S at 2.54 to 2.68 Å. At a charge of 0 the defect has the trapped electron. 100% of its orbital is on one Ce. The Ce's 6 bonds to S, of 2.68 to 2.76 Å, lengthen by between 0.05 and 0.08 Å.", "Formation energy, not settled: 0.42 eV with the Fermi level in mid-gap (−0.36 eV at the valence-band top and 0.42 eV at the conduction-band bottom), under the conditions of growth that favour the defect most, with chemical potentials, counted from the elements at 0 K, of −4.55 eV for Ce and −0.38 eV for In, in equilibrium with solid Ce₃InS₆ (structure by analogy). Where the energy is below zero, the defect would form until it had moved the Fermi level.", "At a charge of 0 the defect can capture a hole from the valence-band top, which frees 0.78 eV. Its luminescence isn't settled, since its levels aren't, so these numbers are only for information. The atoms then move, by 1.5 amu^½ Å in mass-weighted distance, and give 0.32 eV to phonons, so the emission peaks at 0.46 eV. Of that relaxation, 0.12 eV is the correction for the cell's size, mostly for the ions' polarisation beyond it. The motion and its forces are only those within the cell. By the forces that set off that motion, the phonons' mean energy is 31 meV, and so the Huang–Rhys factor is 10. That makes the band 0.23 eV wide at half its height in the cold, and 0.32 eV at 300 K. The two states' parabolas cross 0.16 eV up, which is the classical barrier to capture without light. Any error in HSE06's gap passes into these energies.", "Where Ce has a partly filled d or f shell, its levels are less sure, since r²SCAN misplaces such a shell. Spin–orbit coupling is left out, though it is strong in the f shell of Ce. At a charge of −1 the extra electrons spread widely from each of the search's usual starting structures that settled in PBEsol, whose conduction band lies too low. So four distorted starting structures were relaxed again at a k-point where that band lies 0.54 eV higher. None gave a settled structure with those electrons localised in the gap. A DX centre isn't ruled out."]}, "run_times": {"this_property": ["Our DFT code, r²SCAN single point (40 atoms, 9 k-points): 25 s on 4 vCPUs (Intel Xeon Platinum 8259CL).", "Our DFT code, HSE06 single point with band energies (40 atoms, 9 k-points, bands at 1 k-point): 75 s on 32 vCPUs (AMD EPYC).", "Our DFT code, r²SCAN single point with band energies (40 atoms, 25 k-points, bands at 4 k-points): 55 s on 4 vCPUs (Intel Xeon Platinum 8259CL).", "Our DFT code, r²SCAN DFPT Γ-point phonons, permittivity and Born charges with their ground state (40 atoms, 25 k-points, further k-points of its own for the field's response): 10 s on one H100 GPU.", "pydefect, finite-size charge corrections, 29 runs: 2 to 4 s each on 4 vCPUs, summing to 87 s.", "Its runs, timed or not, include those on the perfect crystal, and any on an element, but not those behind its hull of competing phases."]}}